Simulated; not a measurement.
{"formula": "SmAlO3", "space_group": "Pnma", "property": "the elastic constants, and the bulk, shear and Young's moduli", "method": {"name": "small strains, starting from the crystal as relaxed in revPBE+D3", "program": "our DFT code", "run_in": "revPBE+D3", "as_run": ["Our DFT code strained the relaxed crystal, in revPBE+D3."], "in_general": "The cell is strained slightly along each independent direction, its atoms are relaxed, and the elastic constants are read from the stresses, in the ground state's own method and magnetic order. The moduli are Hill's means for a dense polycrystal at 0 K. They say how a perfect crystal gives at first, and nothing of when it yields or breaks. Our DFT code, VASP or ABINIT gives the forces and stresses, and our own scripts fit the constants to them. Outside our DFT code they also relax the atoms, and they correct VASP's stress for its cutoff.", "caveats": ["Our PAW files hold the 4f electrons of Sm in the core, as those of a trivalent ion, so its 4f moments and levels are left out unless a method treats that shell by name."]}, "notes": ["Our DFT code strained the relaxed crystal, in revPBE+D3."], "values": {"bulk_modulus_in_GPa": 185, "shear_modulus_in_GPa": 116, "Young's_modulus_in_GPa": 289}, "structure": {"cell": {"a": 5.306, "b": 7.486, "c": 5.29}, "sites": [["Sm", "4c", 0.032, 0.25, 0.4921], ["Al", "4a", 0, 0, 0], ["O", "4c", 0.4888, 0.25, 0.5704], ["O", "8d", 0.2206, 0.5376, 0.7213]], "relaxed_in": "revPBE+D3", "starting_structure": "a measured one from the Crystallography Open Database"}, "notes_on_the_results": {"notes": ["Elastic constants in GPa (atoms relaxed under strains of about 1%, x along a and y in the plane of a and b): C₁₁ = 289, C₁₂ = 100, C₁₃ = 109, C₂₂ = 317, C₂₃ = 142, C₃₃ = 376, C₄₄ = 140, C₅₅ = 97.8, C₆₆ = 143.", "A polycrystal, by Hill's mean: bulk modulus 185 GPa, shear modulus 116 GPa, Young's modulus 289 GPa, Poisson's ratio 0.24."]}, "run_times": {"this_calculation": ["Our DFT code, revPBE+D3 relaxation in a fixed cell for the elastic constants, 7 runs (20 atoms, 96 k-points): from 3 s (1 step) to 19 s (5 steps) on 16 vCPUs, summing to 88 s."]}}